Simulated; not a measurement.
{"formula": "Y6In2BO", "space_group": "Fm-3m", "property": "relaxed structure and formation energy", "method": {"name": "r²SCAN", "program": "dft", "known_error": "On alloys and other crystals with few anions or none in our tests, it missed measured formation enthalpies by 0.05 eV per atom and volumes by 1.5% on average. Its competing phases and elements may have used one too. Put on one zero, their energies agreed within 0.13 meV per atom in nine of ten, but about one magnetic run in fifty ended in another state."}, "notes": ["A learned potential took the relaxation's first steps, and DFT finished it. No distortion of lower symmetry was looked for, except any that an order of spins or orbitals brings, so the crystal may be unstable against one.", "The hull is built from a list of measured and predicted phases of these elements, in the same method. Most of those were relaxed by a learned potential and then loosely by DFT, which in a few left the potential's cell as it was.", "In our tests the cohesive energies of 22 transition metals missed by 0.4 eV per atom on average, and a compound carries its elements' errors in proportion.", "The states at the Fermi level are averaged over about 0.1 eV.", "Our list of phases has no other structure of this formula, so none was compared."], "structure": {"cell": {"a": 9.825}, "sites": [["Y", "24e", 0.2511, 0, 0], ["In", "8c", 0.25, 0.25, 0.25], ["B", "4a", 0, 0, 0], ["O", "4b", 0.5, 0.5, 0.5]], "relaxed_in": "r²SCAN", "before_relaxation": {"source": "a guess, made by putting other elements into another crystal's structure, and relaxing or resizing it with learned potentials", "space_group": "Fm-3m", "cell": {"a": 9.838}, "sites": [["Y", "24e", 0.2502, 0, 0], ["In", "8c", 0.25, 0.25, 0.25], ["B", "4a", 0, 0, 0], ["O", "4b", 0.5, 0.5, 0.5]]}}, "values": {"formation_energy_eV_per_atom": -1.076, "energy_above_hull_meV_per_atom": 0, "cohesive_energy_eV_per_atom": 4.93, "band_gap_eV": 0.0, "states_at_fermi_level_per_eV_per_atom": 0.34, "unenhanced_sommerfeld_coefficient_mJ_per_K2_per_mol_of_atoms": 0.81, "density_g_per_cm3": 5.53, "volume_Å3_per_atom": 23.71, "magnetic_order": "none", "dimensions_of_bonding": 3, "is_polar": false, "nearest_neighbours_Å": {"Y–O": 2.45, "Y–B": 2.47, "Y–In": 3.47}, "neighbours": {"Y": "1 O at 2.45 Å, 1 B at 2.47 Å (O–Y–B 180°), 8 Y (4 at 3.46 and 4 at 3.49 Å) and 4 In at 3.47 Å", "In": "12 Y at 3.47 Å [cuboctahedron]", "B": "6 Y at 2.47 Å [BY₆ octahedron]", "O": "6 Y at 2.45 Å [OY₆ octahedron]"}, "lowest_mixture_of_other_formulas": [{"formula": "Y2In", "space_group": "P6_3/mmc", "share_of_atoms": 0.6, "formation_energy_eV_per_atom": -0.495, "structure_is_from": "the Materials Project"}, {"formula": "Y2O3", "space_group": "Ia-3", "share_of_atoms": 0.167, "formation_energy_eV_per_atom": -3.871, "structure_is_from": "the Materials Project"}, {"formula": "YB2", "space_group": "P6/mmm", "share_of_atoms": 0.15, "formation_energy_eV_per_atom": -0.629, "structure_is_from": "the Materials Project"}, {"formula": "Y", "share_of_atoms": 0.083}], "energy_above_that_mixture_meV_per_atom": -39}, "notes_on_the_results": {"notes": ["The formation energy is relative to hcp Y (ferromagnetic in r²SCAN, unlike the real metal; the moments lower that metal by about 40 meV per Y atom), tetragonal In, α-rhombohedral B and O₂ molecules.", "The relaxed crystal is itself among the listed phases, one built by analogy with a form of Y₆In₂CO.", "No lower state came from starting with parallel spins."]}, "run_times": {"relaxation_and_ground_state": ["The learned potential PET-MAD, first guess at the structure, which DFT may not use (10 atoms): 7 s on 4 vCPUs (AMD EPYC).", "r²SCAN single point, 5 runs (10 atoms): from 7 s (5×5×5 k-mesh, light settings) to 13 s (4×4×4 k-mesh, spin-polarised) on 4 vCPUs (AMD EPYC), summing to 52 s.", "r²SCAN relaxation (10 atoms, 6×6×6 k-mesh, 4 steps): 13 s on 4 vCPUs (AMD EPYC).", "r²SCAN single point with band energies (10 atoms, 6×6×6 k-mesh, bands at 45 k-points): 15 s on 4 vCPUs (AMD EPYC).", "Together these used 5.8 vCPU-minutes."]}}